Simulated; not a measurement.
{"formula": "TiRuRhSb", "space_group": "I-4m2", "property": "electric field gradients and quadrupole couplings", "method": {"name": "r²SCAN", "program": "dft", "known_error": "In our tests on 74 crystals, 83 quadrupole couplings of various elements lay typically 10% from the measured ones, and within 25% four times in five, though small ones can be far off."}, "notes": ["The gradients are for atoms at rest. Vzz is the tensor's principal value of largest size. A coupling is the size of eQVzz/h, for the isotope's tabulated quadrupole moment Q (Stone, IAEA, INDC(NDS)-0833, 2021).", "Spin–orbit coupling is left out, which can move the gradients at and beside Sb. In our tests it moved some heavy elements' by next to nothing, and Bi's in Bi₂Se₃ by over half."], "caution": "Some of these results are doubtful; see the notes after them.", "values": {"sites": {"Ti": {"Vzz_1e21_V_per_m2": -2.25, "asymmetry": 0.0, "isotope": "49Ti", "quadrupole_coupling_size_MHz": 13.4, "highest_NQR_line_MHz": 2.87}, "Ru": {"Vzz_1e21_V_per_m2": -2.22, "asymmetry": 0.0, "isotope": "101Ru", "quadrupole_coupling_size_MHz": 24.7, "highest_NQR_line_MHz": 7.4}, "Rh": {"Vzz_1e21_V_per_m2": -1.71, "asymmetry": 0.0}, "Sb": {"Vzz_1e21_V_per_m2": 3.16, "asymmetry": 0.0, "Vzz_axis": "along c", "isotope": "121Sb", "quadrupole_coupling_size_MHz": 41.5, "highest_NQR_line_MHz": 12.5}}}, "structure": {"cell": {"a": 4.115, "c": 7.31}, "sites": [["Ti", "2a", 0, 0, 0], ["Ru", "2c", 0, 0.5, 0.25], ["Rh", "2d", 0, 0.5, 0.75], ["Sb", "2b", 0, 0, 0.5]], "relaxed_in": "r²SCAN", "starting_structure": "a calculated one from the Alexandria database"}, "ground_state": {"method": "r²SCAN", "program": "dft", "energy_above_hull_meV_per_atom": 104, "magnetic_order": "none"}, "notes_on_the_results": {"notes": ["By Löwdin's projections, Sb's p orbital along the axis of Vzz holds 1.15 electrons, and the two across it 1.17 each on average. These counts move charge from anions to cations, so they compare only between sites with like neighbours, and to about 0.03 electron. In our tests an imbalance of under 0.2 electron followed the gradient poorly.", "At Ti, Ru and Rh, a coarser mesh of k-points may change the gradient by up to a quarter, or by 0.04 × 10²¹ V/m² where it is small."]}, "run_times": {"this_property": ["r²SCAN single point with electric field gradients (4 atoms, 16,000 k-points): 20 s on 16 vCPUs (AMD EPYC).", "r²SCAN single point with electric field gradients (4 atoms, 6,400 k-points): 38 s on 4 vCPUs (AMD EPYC).", "r²SCAN single point (4 atoms, 3,456 k-points): 52 s on 4 vCPUs (Intel Xeon).", "Together these used 11 vCPU-minutes."]}}